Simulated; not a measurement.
{"formula": "YRhPtAu", "space_group": "Pmmm", "property": "orbital make-up of the electronic states", "method": {"name": "r²SCAN, with Löwdin's projections of the states", "program": "our DFT code", "known_error": "In our tests on 61 crystals, our DFT code and VASP agreed within 0.05 eV on a centre and 1 point on a share nine times in ten, but another choice of orbitals often changes a share by 10 to 60% of itself, and typically moves a centre by 0.1 eV, or by 0.3 for an early metal's d and 0.7 for a metal's p."}, "notes": ["Our DFT code projects the states on free atoms' orbitals, made orthogonal by Löwdin's method, and our own script averages over energy, so counts and shares are approximate.", "A shell's centre is the mean energy of the middle 80% of its filled states, over all its element's atoms, and its marks are the means around their 10% and 90% points. Its count includes its share of the bonds, so a formally empty shell has one too.", "Energies are from the Fermi level, and states are counted down to −12 eV, or −17 for Y 4d. A shell may have gaps between its marks, so its centre is a mean and needn't be a level. Weight in a distant band can pull a mark far out, and the centre too.", "Densities of states are of both spins, and are converged to about 5%, except beside narrow peaks and in dips. Those at the Fermi level are averaged over about 0.1 eV, so beside a steep edge they take in its tail.", "The rest of the states lies in shells that aren't named, such as most elements' outer s, or in no orbital, as between the atoms. Most metals' empty p shells aren't projected on, so their neighbours' counts and shares take in part of that weight.", "The d shell of Y is wide enough to take in part of the neighbours' states, so its weight in the filled states and at the Fermi level can be too high.", "These states are calculated without spin–orbit coupling, which would split Au 5d and Pt 5d."], "values": {"filled_shells": {"Y 4d": {"electrons_per_atom": 2.2, "centre_eV": -3.03, "lower_mark_eV": -5.6, "upper_mark_eV": -0.7}, "Rh 4d": {"electrons_per_atom": 8.5, "centre_eV": -1.64, "lower_mark_eV": -4.1, "upper_mark_eV": -0.4}, "Pt 5d": {"electrons_per_atom": 9.0, "centre_eV": -2.85, "lower_mark_eV": -4.9, "upper_mark_eV": -1.0}, "Au 5d": {"electrons_per_atom": 9.6, "centre_eV": -4.67, "lower_mark_eV": -5.6, "upper_mark_eV": -2.2}}, "states_at_the_fermi_level_per_eV_per_atom": 0.59, "mean_states_per_eV_per_atom_in_ranges_from_the_fermi_level": {"−1.5 to 0 eV": 1.18, "−0.3 to 0 eV": 0.91, "0 to 0.3 eV": 0.43, "0 to 1.5 eV": 0.18}, "shares_at_the_fermi_level_percent": {"Rh 4d": 46, "Pt 5d": 14, "Y 4d": 13, "Au 5d": 7, "the rest": 19}, "states_at_the_fermi_level_per_eV_per_atom_of_its_element": {"Y 4d": 0.31, "Rh 4d": 1.09, "Pt 5d": 0.34, "Au 5d": 0.17}}, "structure": {"cell": {"a": 3.99, "b": 4.147, "c": 4.216}, "sites": [["Y", "1a", 0, 0, 0], ["Rh", "1f", 0.5, 0.5, 0], ["Pt", "1d", 0.5, 0, 0.5], ["Au", "1g", 0, 0.5, 0.5]], "relaxed_in": "r²SCAN", "starting_structure": "a calculated one from the Alexandria database"}, "ground_state": {"method": "r²SCAN", "program": "our DFT code", "energy_above_hull_meV_per_atom": 11, "magnetic_order": "none"}, "notes_on_the_results": {"notes": ["Within 1.5 eV of the Fermi level the density of states, per eV and atom and averaged over about 0.1 eV, is highest (1.53) at the lower end of that range. Within 1.5 eV of the Fermi level it is lowest (0.047) at +1.10 eV."]}, "run_times": {"this_property": ["Our DFT code, r²SCAN single point with density of states (4 atoms, 9×9×9 k-mesh, 4,352-point k-mesh for the density of states): 46 s on 4 vCPUs (AMD EPYC)."]}}